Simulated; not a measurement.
{"formula": "Pd2Pt5Zn", "space_group": "I4/mmm", "property": "relaxed structure and formation energy", "method": {"name": "r²SCAN", "program": "our DFT code", "known_error": "On alloys and other crystals with few anions or none in our tests, it missed measured formation enthalpies by 0.05 eV per atom and volumes by 1.5% on average. Its competing phases and elements may have used any of our builds. Put on one zero, their energies agreed within 0.13 meV per atom in nine of ten, but about one magnetic run in fifty ended in another state."}, "notes": ["A learned potential took the relaxation's first steps, and DFT finished it. No distortion of lower symmetry was looked for, except any that an order of spins or orbitals brings, so the crystal may be unstable against one.", "The values with spin–orbit coupling rest on a further run, with no atom moved. All the others leave it out. In our tests on six compounds, our DFT code and VASP differed by 0.01 eV per atom on average in the coupling's effect on the formation energy.", "The hull is built from a list of measured and predicted phases of these elements, in the same method. Most of those were relaxed by a learned potential and then loosely by DFT, which in a few left the potential's cell as it was.", "In our tests the cohesive energies of 22 transition metals missed by 0.4 eV per atom on average, and a compound carries its elements' errors in proportion.", "The states at the Fermi level are averaged over about 0.1 eV.", "A label such as Pt1 counts that element's sites, in the structure's order.", "The formation energy is relative to fcc Pd (ferromagnetic in r²SCAN, unlike the real metal; the moments lower that metal by about 10 meV per Pd atom), fcc Pt and hcp Zn.", "Our list of phases has no other structure of this formula, so none was compared."], "structure": {"cell": {"a": 3.895, "c": 15.724}, "sites": [["Pd", "4e", 0, 0, 0.2468], ["Pt", "2a", 0, 0, 0], ["Pt", "8g", 0, 0.5, 0.1219], ["Zn", "2b", 0, 0, 0.5]], "relaxed_in": "r²SCAN", "before_relaxation": {"source": "a calculated one from the Alexandria database", "space_group": "I4/mmm", "cell": {"a": 3.925, "c": 15.899}, "sites": [["Pd", "4e", 0, 0, 0.247], ["Pt", "2a", 0, 0, 0], ["Pt", "8g", 0, 0.5, 0.122], ["Zn", "2b", 0, 0, 0.5]]}}, "values": {"formation_energy_eV_per_atom": -0.222, "energy_above_hull_meV_per_atom": 0, "cohesive_energy_eV_per_atom": 4.98, "band_gap_eV": 0.0, "states_at_fermi_level_per_eV_per_atom": 0.83, "unenhanced_sommerfeld_coefficient_mJ_per_K2_per_mol_of_atoms": 1.96, "density_g_per_cm3": 17.45, "volume_Å3_per_atom": 14.91, "magnetic_order": "none", "formation_energy_with_spin_orbit_eV_per_atom": -0.207, "band_gap_with_spin_orbit_eV": 0.0, "states_at_fermi_level_with_spin_orbit_per_eV_per_atom": 0.9, "dimensions_of_bonding": 3, "is_polar": false, "nearest_neighbours_Å": {"Pt–Pt": 2.73, "Pt–Zn": 2.73, "Pd–Pd": 2.76}, "neighbours": {"Pd": "4 Pd at 2.76 Å and 8 Pt (4 at 2.77 and 4 at 2.84 Å) [cuboctahedron]", "Pt1": "8 Pt at 2.73 Å and 4 Zn at 2.75 Å [cuboctahedron]", "Pt2": "6 Pt (2 at 2.73 and 4 at 2.75 Å), 2 Zn at 2.73 Å and 4 Pd (2 at 2.77 and 2 at 2.84 Å) [cuboctahedron]", "Zn": "12 Pt (8 at 2.73 and 4 at 2.75 Å) [cuboctahedron]"}, "shortest_distances_of_other_pairs_Å": {"Zn–Zn": 3.9, "Pd–Zn": 3.98}, "lowest_mixture_of_other_formulas": [{"formula": "Pd2Pt6Zn", "space_group": "P4_2/mnm", "share_of_atoms": 0.75, "formation_energy_eV_per_atom": -0.195, "structure_is_from": "Alexandria"}, {"formula": "Pd2Pt3Zn", "space_group": "Fddd", "share_of_atoms": 0.25, "formation_energy_eV_per_atom": -0.274, "structure_is_by_analogy": true}], "energy_above_that_mixture_meV_per_atom": -7}, "notes_on_the_results": {"notes": ["The relaxed crystal is itself among the listed phases, one from Alexandria.", "No lower state came from starting with parallel or opposed spins."]}, "run_times": {"relaxation_and_ground_state": ["The learned potential PET-MAD, first guess at the structure, which DFT may not use (8 atoms): 16 s on 4 vCPUs (Intel Xeon).", "Our DFT code, r²SCAN single point, 17 runs: from 7 s (8 atoms, 243 k-points, light settings) to 38 s (16 atoms, 196 k-points, spin-polarised, light settings) on 4 vCPUs (AMD EPYC), summing to 4.2 min.", "Our DFT code, r²SCAN single point, 2 runs (16 atoms, spin-polarised, light settings): 17 s (200 k-points) and 25 s (288 k-points) on 16 vCPUs (AMD EPYC).", "Our DFT code, r²SCAN relaxation (8 atoms, 400 k-points, 5 steps): 16 s on 4 vCPUs (AMD EPYC).", "Our DFT code, r²SCAN single point with band energies (8 atoms, 400 k-points, bands at 172 k-points): 17 s on 4 vCPUs (AMD EPYC).", "Our DFT code, r²SCAN single point with density of states (8 atoms, 144 k-points, 1,152-point k-mesh for the density of states): 13 s on 4 vCPUs (AMD EPYC).", "Our DFT code, r²SCAN+SOC single point with density of states (8 atoms, 144 k-points, 1,152-point k-mesh for the density of states): 22 s on 16 vCPUs (AMD EPYC).", "Together these used 38 vCPU-minutes."]}}